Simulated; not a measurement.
{"formula": "BaCaMg2Au4", "space_group": "R-3m", "property": "Bader charges", "method": {"name": "r²SCAN, with Bader's analysis of the density", "program": "our DFT code", "known_error": "In our tests on over 100 crystals, our DFT code's and VASP's mean charges of an element differed by 0.01 e in the median, and by about 0.3 e at most, in perchlorates, where our DFT code's match a calculation with all the electrons."}, "notes": ["A Bader charge is not an oxidation state: in a salt it's usually smaller, and in an alloy it also counts how the atoms share the space.", "Our own script averages the atoms' charges, and gives any maximum of the density on a bond between two like atoms of a non-metal or metalloid to those atoms.", "Electrons between the atoms, as in an electride, count as an atom's unless the density has a maximum there.", "The values leave out spin–orbit coupling."], "values": {"mean_charges_e": {"Ba": 1.29, "Ca": 1.43, "Mg": 1.51, "Au": -1.44}, "mean_basin_volumes_Å3": {"Ba": 28.9, "Ca": 14.3, "Mg": 7.6, "Au": 34.6}}, "structure": {"cell": {"a": 4.684, "c": 31.086}, "sites": [["Ba", "3a", 0, 0, 0], ["Ca", "3b", 0, 0, 0.5], ["Mg", "6c", 0, 0, 0.2412], ["Au", "6c", 0, 0, 0.1105], ["Au", "6c", 0, 0, 0.4036]], "relaxed_in": "r²SCAN", "starting_structure": "a calculated one from the Alexandria database"}, "ground_state": {"method": "r²SCAN", "program": "our DFT code", "energy_above_hull_meV_per_atom": 31, "magnetic_order": "none"}, "run_times": {"this_property": ["Our DFT code, r²SCAN single point with Bader charges (8 atoms, 578 k-points): 25 s on 4 vCPUs (AMD EPYC)."]}}